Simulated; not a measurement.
{"formula": "C8H9N3S", "space_group": "P2_1", "property": "refractive index and optical absorption", "method": {"name": "r²SCAN+rVV10 by independent particles, moved to HSE06's gap, without excitons, local fields, phonons or spin–orbit coupling", "program": "dft", "known_error": "In our tests on three crystals of molecules or rare-gas atoms the refractive index was 6 to 9% too high, partly because their relaxed cells are denser than the measured ones."}, "notes": ["Local fields, which are strong in a molecule or a molecular ion, would lower the index most along its bonds, and can halve the birefringence.", "The onsets rest on HSE06's gap, which is too narrow in such crystals, and leave out excitons, which lower a real edge and so take back much of that error, or reverse it. In our two tests, that gap lay 0.3 and 0.4 eV above the measured edge of absorption.", "Coordinates of k are in the reciprocal axes of the conventional cell.", "The remaining notes are on the crystal's structure and ground state.", "In a crystal of molecules, the gap in r²SCAN+rVV10 was typically 35 to 45% narrower than by G₀W₀ in our tests."], "values": {"refractive_index_at_long_wavelengths": 1.89, "electronic_permittivity": 3.58, "refractive_index_at_589_nm": 1.96, "refractive_index_at_589_nm_by_polarisation": {"at 15° from a": 1.67, "along b": 1.97, "at 17° from c": 2.2}, "birefringence_at_long_wavelengths": 0.453, "birefringence_at_589_nm": 0.528, "abbe_number": 18, "onset_of_direct_absorption_at_1_per_μm_eV": 4.47, "onset_above_band_gap_eV": 0.04, "onset_of_direct_absorption_at_10_per_μm_eV": 4.48, "direct_absorption_at_589_nm_per_μm": 0, "efficiency_of_an_ideal_solar_cell_0.5_μm_thick_by_direct_absorption_percent": 0.0}, "structure": {"cell": {"a": 3.831, "b": 7.248, "c": 13.902, "beta": 92.13}, "sites": [["C", "2a", 0.0228, 0, 0.1353], ["C", "2a", 0.0583, 0.0703, 0.228], ["C", "2a", 0.0584, 0.7488, 0.7488], ["C", "2a", 0.1314, 0.6125, 0.935], ["C", "2a", 0.149, 0.1667, 0.3948], ["C", "2a", 0.2172, 0.8609, 0.82], ["C", "2a", 0.2502, 0.7888, 0.9126], ["C", "2a", 0.3484, 0.0492, 0.7955], ["H", "2a", 0.1151, 0.8631, 0.1182], ["H", "2a", 0.1579, 0.5619, 1.0083], ["H", "2a", 0.1536, 0.1285, 0.7535], ["H", "2a", 0.2769, 0.305, 0.5152], ["H", "2a", 0.3115, 0.5952, 0.4528], ["H", "2a", 0.3747, 0.8724, 0.9687], ["H", "2a", 0.3442, 0.9775, 0.5863], ["H", "2a", 0.4189, 0.127, 0.8606], ["H", "2a", 0.421, 0.5397, 0.2484], ["N", "2a", 0.0032, 0.8, 0.6537], ["N", "2a", 0.2239, 0.1741, 0.4913], ["N", "2a", 0.4541, 0.0367, 0.528], ["S", "2a", 0.2437, 0.9658, 0.3305]], "relaxed_in": "r²SCAN+rVV10", "starting_structure": "a measured one from the Crystallography Open Database"}, "ground_state": {"method": "r²SCAN+rVV10", "program": "dft", "energy_above_hull_meV_per_atom": 202, "magnetic_order": "none"}, "notes_on_the_results": {"notes": ["Every transition is moved up by 0.72 eV, which makes the least direct gap 4.47 eV, as in HSE06. The band gap in HSE06 is 4.43 eV, and without phonons nothing is absorbed between the two.", "The transition across r²SCAN+rVV10's least direct gap, at the zone-boundary point k = (0, 0, 0.5), is allowed: its Kane energy 2|p|²/m is 1.75 eV, as a mean over polarisations.", "The polarisations' onsets lie close together: their spread, from where one reaches 1 per μm to where all do, is 0.05 eV.", "Up to 11 eV, the mean ε₂, smoothed by 0.1 eV, has 7 peaks, of which the lowest in energy and the most prominent are 7.2 at 4.7 eV, 6.6 at 5.2 eV, 4.2 at 5.6 eV and 2.7 at 7.3 eV."]}, "run_times": {"this_property": ["HSE06 single point with band energies (42 atoms, 20 k-points, bands at 7 k-points): 22 s on 16 vCPUs (AMD EPYC).", "r²SCAN+rVV10 single point with independent-particle optics (42 atoms, 40 k-points, 159 bands, k·p interpolation between the k-points): 32 s on 16 vCPUs (Intel Xeon).", "r²SCAN+rVV10 single point with independent-particle optics (42 atoms, 40 k-points, 1 k-point for the optics, 62 empty bands): 21 s on 16 vCPUs (Intel Xeon).", "Together these used 20 vCPU-minutes."]}}